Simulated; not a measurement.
{"formula": "WBr2Cl2", "space_group": "C2/m", "property": "refractive index and optical absorption", "method": {"name": "r²SCAN+U+rVV10 by independent particles, moved to HSE06's gap, without excitons, local fields, phonons or spin–orbit coupling", "program": "dft", "known_error": "We have no test on magnets, and in our tests on 54 other crystals with direct gaps over 1.2 eV, it missed the refractive index measured below the gap by 3% on average."}, "notes": ["In a magnet one shift for all transitions is crude, and those within an ion's own shell, which colour many such crystals, are missing. Local fields would lower the index and the absorption most for light polarised perpendicular to its chains. If p, d or f levels of W form a band edge, spin–orbit coupling mixes them, which can brighten a weak or forbidden transition, though not one that parity forbids, and can shrink the spread between polarisations.", "Spin–orbit coupling, which is left out, may change the gap and this spectrum.", "The onsets share the error of HSE06's gap. In our one test on a magnet of a 4d or 5d metal HSE06's gap was about 2 eV wider than the measured one, and in 44 magnetic insulators of 3d metals it missed by 0.7 eV on average.", "The remaining notes are on the crystal's structure and ground state.", "The magnetic orders were compared without spin–orbit coupling, which is strong on W, and can change which is lowest.", "r²SCAN+U+rVV10 can choose the wrong magnetic order, or give one to a crystal that really has none.", "With a U, an order of the d orbitals can distort a crystal far more than it really does."], "caution": "Some of these results are doubtful; see the notes after them.", "structure": {"cell": {"a": 8.933, "b": 8.111, "c": 3.71, "beta": 91.45}, "sites": [["W", "2a", 0, 0, 0], ["Br", "4i", 0.2046, 0, 0.5044], ["Cl", "4g", 0, 0.2858, 0]], "relaxed_in": "r²SCAN+U+rVV10 (U = 3 eV on W)", "starting_structure": "a calculated one, made by putting other elements into a structure from the Materials Project or the Crystallography Open Database and relaxing it with the learned potential PET-OMat"}, "values": {"refractive_index_at_long_wavelengths": 2.25, "electronic_permittivity": 5.08, "refractive_index_at_589_nm": 2.58, "refractive_index_at_589_nm_by_polarisation": {"at 34° from a": 2.24, "at 35° from c": 2.65, "along b": 2.81}, "birefringence_at_long_wavelengths": 0.234, "birefringence_at_589_nm": 0.572, "abbe_number": null, "onset_of_direct_absorption_at_1_per_μm_eV": 2.22, "onset_above_band_gap_eV": 1.11, "onset_of_direct_absorption_at_10_per_μm_eV": 2.43, "direct_absorption_at_589_nm_per_μm": 0.14, "efficiency_of_an_ideal_solar_cell_0.5_μm_thick_by_direct_absorption_percent": 9.1}, "ground_state": {"method": "r²SCAN+U+rVV10", "program": "dft", "energy_above_hull_meV_per_atom": 23, "magnetic_order": "antiferromagnetic"}, "notes_on_the_results": {"notes": ["Every transition is moved down by 0.02 eV, which makes the least direct gap 1.15 eV, as in HSE06. The band gap in HSE06 is 1.11 eV, and without phonons nothing is absorbed between the two.", "The transition across r²SCAN+U+rVV10's least direct gap is forbidden or nearly so: its Kane energy 2|p|²/m is under 0.01 eV. The first transition at that point whose mean Kane energy is 1 eV or more lies 1.39 eV higher.", "Direct absorption that is under 1 per μm, but can still matter in a thick piece, begins at the least direct gap of 1.15 eV.", "Some polarisation reaches 1 per μm at 2.19 eV, and at 2.32 eV all of them do, a spread of 0.13 eV. The first polarisation lies along b and the last at 44° from c, 90° apart.", "Up to 8 eV, the mean ε₂, smoothed by 0.1 eV, has peaks of 3.2 at 2.6 eV, 4.1 at 4.5 eV and 5.2 at 5.9 eV.", "Light of 589 nm lies above the direct gap, so the index there is the real part of a complex one, which we haven't tested and which can change fast with the wavelength. The mean index rises by 0.2294 from 656 to 486 nm, for an Abbe number of 6.9, which doesn't count, since the crystal absorbs at or near those wavelengths.", "Sunlight (AM1.5G) offers 44.0 mA/cm² above the band gap of 1.11 eV, of which a film 500 nm thick on a mirror, with no reflection at its front, absorbs 12.7. With only the radiative loss of a perfect absorber with that gap, a film's efficiency would be 9.1%.", "The remaining notes are on the crystal's structure and ground state.", "The crystal's relaxation began in space group Immm with 10 atoms in the primitive cell, and didn't keep that symmetry.", "A U works against bonds between atoms of Mo or W, and favours moments in their place. In this crystal, atoms of Mo or W have moments, and their polyhedra share edges or faces. Not all such neighbours really bond. But if these do, their moments, their couplings and the gap may be false, and a form with shorter bonds may be more stable.", "The gap in r²SCAN+U+rVV10 may be too narrow, but a U on Mo or W can also open a gap in a crystal that is really a metal."]}, "run_times": {"this_property": ["HSE06 single point with band energies, 2 runs (10 atoms, 3×3×3 k-mesh, bands at 5 k-points, spin-polarised): 19 to 31 s each on 16 vCPUs.", "PBEsol+U single point, 2 runs (10 atoms, 2×2×2 k-mesh, spin-polarised): 5 s each on 4 vCPUs (Intel Xeon).", "PBEsol+U search for the lowest filling of the orbitals (10 atoms, 2×2×2 k-mesh, spin-polarised, light settings): 31 s on 4 vCPUs (Intel Xeon).", "r²SCAN+U+rVV10 single point with independent-particle optics (10 atoms, 144 k-points, 72-point k-mesh for the optics, 101 bands, k·p interpolation between the k-points, spin-polarised): 60 s on 16 vCPUs (Intel Xeon).", "r²SCAN+U+rVV10 single point with independent-particle optics (10 atoms, 144 k-points, 1 k-point for the optics, 26 empty bands, spin-polarised): 49 s on 16 vCPUs (Intel Xeon).", "Together these used 45 vCPU-minutes."]}}